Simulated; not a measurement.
{"formula": "Co3PdPt4", "space_group": "Cmmm", "property": "magnetic moments under pressure", "method": {"name": "r²SCAN, from cells of slightly less and more volume with the shape and atoms relaxed, at 0 K", "program": "dft", "known_error": "In our tests of r²SCAN on three strongly magnetic metals, the net moment's fall with pressure was within 12% of the measured one in two of them, but three times too small in YFe₂, and in 29 crystals whose d ln m/d ln V was 1 or more, another meta-GGA found no magnetic order in half, and typically differed by a factor of two in the rest."}, "notes": ["The values leave out spin–orbit coupling.", "The remaining notes are on the crystal's structure and ground state.", "r²SCAN puts the magnetic metals Cr, Fe and Co too low in energy beside many of their compounds, so one that has been made can seem unstable, most of all where that element is among its competing phases.", "r²SCAN can give a metal moments that are too large, or that the real one lacks, and can choose the wrong order."], "values": {"log_moment_slope_with_log_volume": 0.19, "hydrostatic_bulk_modulus_GPa": 213}, "structure": {"cell": {"a": 7.576, "b": 7.731, "c": 3.806}, "sites": [["Co", "2a", 0, 0, 0], ["Co", "4j", 0, 0.2485, 0.5], ["Pd", "2b", 0.5, 0, 0], ["Pt", "4e", 0.25, 0.25, 0], ["Pt", "4h", 0.2379, 0, 0.5]], "relaxed_in": "r²SCAN", "starting_structure": "a calculated one from the Open Quantum Materials Database"}, "ground_state": {"method": "r²SCAN", "program": "dft", "energy_above_hull_meV_per_atom": 19, "magnetic_order": "ferromagnetic"}, "notes_on_the_results": {"notes": ["With 2% less and more volume (steps of 0.02 in ln V), and the shape and atoms relaxed, in the same magnetic order, the pressure changes by +4.50 and −4.04 GPa, which is a bulk modulus of 213 GPa. Each 1% of volume changes a by 0.35%, b by 0.35% and c by 0.30%.", "The integral of the spin density's size, which is 1.13 μB per atom, changes by −0.42% when squeezed and by +0.35% when stretched, so d ln m/d ln V is 0.19. The net moment changes by −0.037 and +0.035 μB per formula unit."]}, "run_times": {"this_property": ["r²SCAN relaxation in a fixed cell, 6 runs (8 atoms, 800 k-points, spin-polarised): from 29 s (1 step) to 63 s (2 steps) on 16 vCPUs (Intel Xeon), summing to 5.0 min."]}}